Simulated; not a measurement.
{"molecule": "Co(SiH3)(CO)4", "what": "The cross section and rate for the ionisation of tetracarbonyl(silyl)cobalt by electrons, with its polarisability, in the gas", "formula": "C4H3CoO4Si", "ligands": {"SiH3": "silyl", "CO": "carbonyl"}, "about": "Each species is calculated as one molecule in vacuum, in its lowest form found. Molecules are chosen to fill series, and some have never been made.", "series": ["The ions of M(SiH3)(CO)4, in the gas", "The ions of Co(CO)4X, in the gas", "The ions of Co(SiH3)(CO)ₙ, in the gas"], "method": {"structure": "The lowest form found of the neutral, a singlet, from starts that the learned potential OrbMol-v2 proposed. It was relaxed in ωB97X-D3(BJ), in PySCF.", "cross_section": "The binary-encounter-Bethe (BEB) model of Kim and Rudd (Phys. Rev. A 50, 3954), a formula with no fitted constant, on the binding and kinetic energies of Hartree–Fock orbitals from PySCF 2.15.1. Those are in def2-TZVP. The level with the largest share (95%) of the orbital that ωB97X-D3(BJ)'s ion lacks is moved to ωB97M-V's vertical ionisation energy, as is any that lies above that, and the others keep Hartree–Fock's energies, which are often too deep. The rates depend strongly on those levels, so they're rougher than the peak. It's the total over all the ions that a collision gives, but leaves out excitation followed by autoionisation. Orbitals of like energies are listed together. Atoms beyond Ne have that basis uncontracted, and SBKJC core potentials, after Huo and Kim (Chem. Phys. Lett. 319, 576). Ionisation from those cores is left out.", "on_G₀W₀'s_levels": "The same sum, on ωB97X-D3(BJ)'s orbitals in that basis, with their binding energies from PySCF's G₀W₀ (density-fitted, by analytic continuation), and with no level moved. Each estimates a band of the photoelectron spectrum, without spin–orbit coupling, though beyond about 20 eV a real band often breaks up into satellites. Levels that DFT puts deeper than 40 eV only keep DFT's energies, and are marked so. A level's make-up is Löwdin's, in the free atoms' orbitals.", "dipole_and_polarisability": "ωB97M-V without its VV10 term, in PySCF, with all electrons in x2c-TZVPPall and diffuse functions. The polarisability is the electronic part alone, from the dipole in small static fields."}, "checks_against_measurements": ["On 1 measured peak cross section of a transition metal's compound, BEB on Hartree–Fock's levels is off by 0.30 Å² (2.0%), but that is too few to judge. BEB on G₀W₀'s levels is off by 9.7%.", "The rates, and the cross sections away from the peak, aren't checked.", "On 23 measured first photoelectron bands of transition metals' compounds (mostly closed shells), G₀W₀ is off by a mean of 0.25 eV (2.6%) and at most 0.7 eV, which passes the limit of 5% that was set beforehand. Their deeper levels aren't checked.", "On 16 measured polarisabilities (of hydrides, halides, three metallocenes and OsO4), ωB97M-V is off by a mean of 0.31 Å³ (3.6%), which passes the limit of 6% that was set beforehand, as do its trends. It had no case like this one, so this counts as unchecked."], "doubts": ["Some of these results are doubtful; see the notes after them."], "vertical_ionisation_energy_eV": {"ωB97M-V": 8.54, "PBE0-D3(BJ)": 8.69, "r²SCAN-D4": 9.02, "B2GP-PLYP-D3(BJ)": 10.37}, "Hartree–Fock_orbitals_[binding_eV,kinetic_eV,electrons]": [[9.6, 47.2, 2], [11.0, 132.9, 4, "moved to the ionisation energy"], [12.8, 30.9, 4], [14.7, 174.4, 4], [17.6, 53.2, 10], [18.0, 56.3, 4], [18.2, 74.0, 4], [18.7, 57.2, 4], [19.2, 31.1, 2], [20.3, 46.7, 2], [22.4, 69.8, 6], [23.5, 56.1, 2], [41.4, 77.6, 6], [42.3, 77.9, 2], [81.3, 114.9, 6], [124.5, 60.6, 2], [310.3, 436.2, 8], [562.6, 794.4, 8]], "BEB_cross_section_Å²": {"10 eV": 0.237, "12 eV": 0.741, "15 eV": 1.77, "20 eV": 4.01, "30 eV": 9.18, "50 eV": 14.3, "70 eV": 16.1, "100 eV": 16.7, "200 eV": 14.5, "500 eV": 9.31, "1000 eV": 5.86}, "its_peak": {"eV": 96, "Å²": 16.7}, "BEB_rate_coefficient_for_Maxwellian_electrons_m³_per_s": {"kT = 2 eV": {"value": 3.8e-16, "with_the_methods'_highest_and_lowest_ionisation_energies": [1.9e-16, 3.8e-16]}, "kT = 3 eV": {"value": 2.7e-15, "with_the_methods'_highest_and_lowest_ionisation_energies": [1.7e-15, 2.7e-15]}, "kT = 5 eV": {"value": 1.7e-14, "with_the_methods'_highest_and_lowest_ionisation_energies": [1.3e-14, 1.7e-14]}, "kT = 10 eV": {"value": 9.3e-14, "with_the_methods'_highest_and_lowest_ionisation_energies": [8.2e-14, 9.3e-14]}}, "on_G₀W₀'s_levels": {"G₀W₀_levels_[binding_eV,kinetic_eV,electrons,make-up]": [[8.7, 135.3, 4, "55% Co 3d"], [10.0, 75.4, 2, "32% Si 3p, 29% Co 3d"], [10.0, 155.1, 4, "72% Co 3d"], [12.4, 40.6, 4, "45% H 1s, 31% Si 3p"], [15.4, 69.1, 6, "38% O 2p, 23% C 2p"], [15.9, 55.3, 4, "53% O 2p, 24% C 2p"], [16.0, 62.1, 4, "53% O 2p, 27% C 2p"], [16.2, 53.7, 4, "61% O 2p, 32% C 2p"], [16.6, 55.0, 4, "59% O 2p, 34% C 2p"], [17.0, 51.2, 2, "43% O 2p, 24% C 2p"], [18.1, 35.9, 2, "29% Si 3s, 28% O 2p"], [19.2, 69.8, 6, "49% O 2p, 22% C 2s"], [20.0, 44.5, 2, "28% C 2s, 20% C 2p"], [35.2, 78.8, 8, "57% O 2s"], [69.7, 114.5, 6, "99% Co 3p", "DFT's"], [107.7, 60.3, 2, "95% Co 3s", "DFT's"], [283.6, 435.4, 8, "99% C 1s", "DFT's"], [525.7, 793.7, 8, "100% O 1s", "DFT's"]], "BEB_cross_section_Å²": {"10 eV": 0.155, "12 eV": 0.717, "15 eV": 1.89, "20 eV": 5.09, "30 eV": 11.1, "50 eV": 16.7, "70 eV": 18.7, "100 eV": 19.2, "200 eV": 16.7, "500 eV": 10.6, "1000 eV": 6.69}, "its_peak": {"eV": 94, "Å²": 19.2}, "BEB_rate_coefficient_for_Maxwellian_electrons_m³_per_s": {"kT = 2 eV": 3.9e-16, "kT = 3 eV": 3e-15, "kT = 5 eV": 2e-14, "kT = 10 eV": 1.1e-13}, "agreement": "Its first level, at 8.74 eV, is 2% above ωB97M-V's vertical ionisation energy without its spin–orbit shift. Its peak is 15% above that on Hartree–Fock's levels, and its rate at kT = 3 eV is 11% above theirs."}, "in_ωB97M-V": {"dipole_moment_D": 0.84, "mean_polarisability_Å³": 17.2}, "atoms_in_ωB97X-D3(BJ)_Å": "Co 0.000 0.000 0.000; Si 0.425 1.214 1.906; H 1.559 2.155 1.704; H 0.774 0.324 3.045; H -0.761 2.017 2.308; C -0.269 1.630 -0.690; O -0.437 2.669 -1.129; C -1.280 -0.713 1.030; O -2.094 -1.165 1.688; C 1.689 -0.541 0.252; O 2.764 -0.883 0.416; C -0.340 -0.952 -1.497; O -0.556 -1.549 -2.439", "notes_on_the_results": {"doubts": ["The double hybrid lies 1.35 eV outside the other functionals' range for the vertical ionisation energy. Either side may be wrong, as where one determinant describes a species badly.", "In the reference determinant of B2GP-PLYP-D3(BJ), Co(SiH3)(CO)4⁺ at the neutral's structure is a mixture of spins (⟨S²⟩ is 0.93, against 0.75 for a pure doublet), which makes B2GP-PLYP-D3(BJ) less sure."]}, "run_times": ["ωB97X-D3(BJ) relaxations of a neutral species, with its vibrations, and its single points in four functionals and with spin–orbit coupling, and its ions at that structure, its Hartree–Fock orbitals and its dipole in small fields, in PySCF (13 atoms): 1,522 s on 8 vCPUs (AMD EPYC).", "ωB97X-D3(BJ) single points of a neutral and its cation, with the neutral's Hartree–Fock orbitals and G0W0 levels, in PySCF (13 atoms): 245 s on 8 vCPUs (AMD EPYC)."]}